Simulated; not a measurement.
{"step": "Ru(PhEt)(chd)* → Ru(PhEt)* + chd*", "covered_by": "H*, 8 in the cell, or 5.0 a nm²", "abbreviations": {"PhEt": "ethylbenzene, C8H10", "chd": "1,3-cyclohexadiene, C6H8"}, "face": "Ru(0001)", "about": "Part of a network of reactions for the thermal atomic layer deposition of Ru on itself. The slab was cut from the crystal at rev-vdW-DF2's lattice (a = 2.711, c = 4.276 Å), and is 6.4 Å thick, with its lowest 50% of atoms held. In rev-vdW-DF2's tests of this slab with Cl, CO and an adatom, a finer k-mesh than the energies' moved an energy of adsorption by up to 0.01 eV (0.5%), a wider cell (where the site was the same) by 0.01 eV (0.6%), and more held layers by 0.07 eV (3.3%), where the percentages are of those energies' mean size.", "method": "Plane-wave PAW DFT in our DFT code. rev-vdW-DF2 made the structures and vibrations, from starts that learned potentials proposed, and r²SCAN+rVV10, optB88-vdW and RPBE are single points on those structures. optB88-vdW is close kin to rev-vdW-DF2, so their agreement shows little. RPBE has no dispersion, so it binds large fragments too weakly, to the slab and to each other. A star marks what is adsorbed. Energies are electronic, with no zero-point energy unless they say so. PET-MAD ran with D3 dispersion. The slab is Ru100, with its lowest 50 atoms held, in a cell of 1.59 nm² by 27.5 Å, with a dipole correction. Its k-mesh is 2×2 shifted for structures and 3×3 shifted for energies, which are extrapolated from a Gaussian smearing of 0.2 eV. Each energy had a search for lower electronic states. rev-vdW-DF2's also tested for a magnet, and the other methods have spin only where it found one. In a bond or a structure the slab's atoms are marked (s) and the layer's (l), and z is from the slab's highest atom under the layer alone. Atoms count as bonded within 1.22 times the sum of their covalent radii plus 0.1 Å, and hollows of different stacking aren't told apart. Wavenumbers are with the slab held still, so by the reduced mass the stretch of a bond to one of its atoms is too low, by up to about half where that atom is much the lighter. The layer is held still too, so the stretch of a heavy atom's bond to one of its light atoms can be several times too low. The layer's copies are spectators, and whatever the equation names is added to them. Every structure has that same count, which stay whole on the slab but are arranged anew, and its energy is taken against the layer alone, as its own search arranged it, which needn't be the lowest way. What is added can squeeze the spectators into the rest of a small cell, which can cost more than on a wide face at this coverage. Only a metal atom that is added, bare or in a complex, may bond to spectators, and not if one of its ligands is their like. Any other bond to one counts as another species, and so as another step. Whether such a layer would form, or last at a process's temperature, isn't tested here. Each reactant and product is at its lowest found, in a cell of its own with the whole layer. But Ru(PhEt)(chd)* was sought by landing the free molecule, so a lower form may lie behind a barrier. A path may pass through such a form, and the values still count from the given one.", "the_layer_alone_in_rev-vdW-DF2": {"copies_by_their_bonds": {"H to 3 Ru": 8}}, "search": "The learned potential PET-MAD began 64 scans, tried tops in 64 further arrangements of the spectators, and refined the lowest. DFT tried 2 of its lowest paths, and a lower one may exist. Moves between sites, of the spectators too, are taken to be faster than the step.", "known_errors": ["Against 15 barriers of small molecules on Ru, Rh, Ir and NiAl, derived from measurements (three are those of functionals that match molecular beams, one of them RPBE), the mean absolute error was 0.41 eV (46% of the mean size) in rev-vdW-DF2, 0.50 (55%) in r²SCAN+rVV10, 0.35 (39%) in optB88-vdW and 0.16 (18%) in RPBE. On average rev-vdW-DF2 put the 7 from the gas 0.56 eV (77%) too low, the 5 splittings on the surface 0.29 eV (31%) too low and the 3 recombinations 0.28 eV (22%) too high. In rev-vdW-DF2, 29 differences between them of over 0.2 eV (0.87 on average) were 58% off, and 86% had the right sign. So rev-vdW-DF2 missed our pass mark (0.2 eV and 25%, with differences under 50% off and 85% right in sign). RPBE met it. Trends between faces are barely tested. No measured case had a halogen, a precursor or a large ligand, or was on Mo or a silicide.", "In all 26 whole reactions that were checked against tabulated enthalpies (of metal halides, carbonyls and RuO₄), all four methods put the way from the gaseous precursor to the film too far uphill, by a mean 1.6 to 1.9 eV a molecule (47% to 57% of the mean size). Their spread doesn't show this error, and how it's shared among the steps is unknown.", "That check is of clean faces. Among spectators only two values were checked, water's binding among O on Ru and CO's barrier to burning among O on Rh (with 0.44 of a layer, against the measured 0.5), and the mean absolute error was 0.18 eV (20% of the mean size) in rev-vdW-DF2, 0.33 (37%) in r²SCAN+rVV10, 0.18 (21%) in optB88-vdW and 0.27 (30%) in RPBE. These are too few for a pass.", "A lower arrangement may exist. A fragment that is no step's reactant has seldom had such a start.", "Of 161 random states and tops on covered faces, a search twice as long from another seed found one lower by over 0.1 eV for 29 (18%), by 1.12 eV at most, and only a higher one for 25. It found one for 1 of the 2 that had none.", "In 14 random cases with no spin in the narrower cells, VASP's r²SCAN+rVV10 gave the saddles' heights over their two ends within 0.008 eV of this program's on average (1.0% of their mean size), and 0.04 eV at worst."], "outcome": "On the lowest proposed path DFT found no saddle, and its products relaxed straight back to the reactants. The path may rise further, so the barrier is a lower bound for it. The top is no stationary point: DFT relaxed it with its reacting coordinates held where PET-MAD's path was highest, and with springs on any other bond within the adsorbate that was about to part.", "top_above_the_reactants_eV": {"covered": {"r²SCAN+rVV10": 3.14, "optB88-vdW": 2.99, "RPBE": 3.64}}, "top_above_the_free_molecule_eV": {"covered": {"r²SCAN+rVV10": 0.83, "optB88-vdW": 1.19, "RPBE": 4.11, "signs": "agree"}}, "rates": {"about": "By transition-state theory, at kT/h over the highest in free energy of the top and the two sides, with no tunnelling, diffusion or count of equivalent paths. Where two fragments meet, a constant is per site, and is to be multiplied by both coverages. The adsorbate's atoms vibrate harmonically on a rigid slab, with imaginary modes and those under 50 cm⁻¹ raised to that, which understates the entropy of what is loosely bound. They leave out the layer's own vibrations and the entropy of its arrangements. The products apart have no energy here, so no rise to them is counted.", "°C": [200, 300, 400], "forward": {"rev-vdW-DF2_zero_point_change_to_the_top_eV": -0.14, "rev-vdW-DF2_prefactor_over_the_top_at_300_°C_per_s": "1.6e+12", "log10_rate_constant_per_s": {"rev-vdW-DF2": [-19.1, -13.6, -9.7], "r²SCAN+rVV10": [-19.8, -14.2, -10.2], "optB88-vdW": [-18.2, -12.9, -9.1], "RPBE": [-25.1, -18.6, -14.0], "range": [6.9, 5.7, 4.9], "range_without_RPBE": [1.6, 1.3, 1.1]}}, "from_the_gas": {"about": "Of an ideal gas that is trapped at every collision, and then either leaves or takes this step, on 15 sites a nm². It assumes a free way to where the path begins, which may be a ready hole in the layer, so the real chance may be orders of magnitude lower.", "collisions_per_site_and_s_at_10_Pa": [4800.0, 4300.0, 4000.0], "log10_chance_per_collision_if_the_way_in_is_free": {"rev-vdW-DF2": [-17.2, -15.2, -13.7], "r²SCAN+rVV10": [-13.3, -11.9, -10.9], "optB88-vdW": [-17.1, -15.1, -13.6], "RPBE": [-48.2, -40.7, -35.4], "range": [34.9, 28.8, 24.5], "range_without_RPBE": [3.9, 3.3, 2.8]}}}, "in_rev-vdW-DF2": {"apart": {"Ru(PhEt)(chd)*": "C to 1 Ru (×5)"}, "along_the_path": {"before": {"eV_against_the_top_on_the_structures_mesh": -0.02, "parting_Ru1–C24_Å": 2.52, "bonded": "C to 1 Ru (×5); C to 3 Ru; H to 1 Ru"}, "top": {"eV_against_the_top_on_the_structures_mesh": 0.0, "parting_Ru1–C24_Å": 2.73, "bonded": "C to 1 Ru (×5); C to 3 Ru; H to 1 Ru"}}, "at_the_top": {"bonds_to_the_slab_Å": {"C10–Ru(s)": [2.34], "C12–Ru(s)": [2.28, 2.4, 2.52], "H13–Ru(s)": [1.97], "C14–Ru(s)": [2.31], "C16–Ru(s)": [2.26], "C20–Ru(s)": [2.34], "C32–Ru(s)": [2.2]}, "own_bonds_Å": {"C2–C6": 1.53, "Ru1–C9": 2.12, "C6–C9": 1.51, "Ru1–C10": 2.17, "C9–C10": 1.45, "Ru1–C12": 2.21, "C10–C12": 1.5, "Ru1–C14": 2.08, "C12–C14": 1.5, "C14–C16": 1.49, "Ru1–C18": 2.21, "C9–C18": 1.43, "C16–C18": 1.49, "C20–C22": 1.46, "C22–C24": 1.36, "C24–C26": 1.5, "C26–C29": 1.53, "C20–C32": 1.44, "C29–C32": 1.52}, "bader_charge_e": -0.33, "bader_charges_e": {"Ru1": 0.44, "C2": 0.02, "C6": 0.06, "C9": -0.06, "C10": -0.18, "C12": -0.24, "C14": -0.2, "C16": -0.1, "C18": -0.09, "C20": -0.13, "C22": -0.02, "C24": -0.1, "C26": 0.04, "C29": 0.05, "C32": -0.12}, "work_function_eV": {"the_layer_alone": 5.3, "with_it": 3.94}, "moment_of_the_cell_μB": 0.39, "wavenumbers_cm-1": "42 51 66 73 79 88 106 122 137 155 164 176 194 238 244 260 272 302 319 343 369 372 405 472 481 497 525 529 537 544 682 700 716 734 754 796 801 821 826 834 877 888 900 906 914 933 949 966 971 997 1008 1026 1049 1055 1060 1086 1116 1122 1137 1141 1160 1197 1203 1239 1255 1261 1281 1289 1317 1318 1347 1360 1365 1368 1369 1406 1412 1421 1441 1456 1532 2522 2577 2704 2870 2898 2906 2912 2922 2931 2950 2984 2984 2985 2992 3015 3019 3042 3058", "to_the_nearest_spectators_Å": ["H8–H(l) 2.14", "H5–H(l) 2.63", "C16–H(l) 2.66"]}}, "notes": ["The clean face's top is no saddle.", "The two faces' tops are bound in unlike ways, so their difference includes a change of path.", "In RPBE the reactant lies above the free molecule at this structure, so barriers and rates from that state mean little there."], "run_times": ["a search for a fragment's layers with the learned potential PET-MAD (138 atoms): 2,236 s on 16 vCPUs (AMD EPYC).", "anneals by molecular dynamics, and relaxations with a learned potential, and not DFT (108 atoms): 97 s on one shared H100.", "relaxations with a learned potential, and not DFT (108 atoms): 1 s on one shared H100.", "rev-vdW-DF2 relaxation of a slab in our DFT code, 5 runs (108 atoms): 61 to 100 s each on 16 vCPUs (AMD EPYC).", "rev-vdW-DF2 single point on a slab in our DFT code, with a search for lower electronic states, 3 runs (108 atoms): 52 to 972 s each on 16 vCPUs (AMD EPYC).", "a search for a fragment's poses with the learned potential PET-MAD (133 atoms): 677 s on 16 vCPUs (AMD EPYC).", "a search for a step's saddles with the learned potential PET-MAD, 2 runs (133 to 141 atoms): 5,981 to 8,505 s each on 16 vCPUs (AMD EPYC, Intel Xeon).", "a search for a fragment's poses among spectators with the learned potential PET-MAD (141 atoms): 427 s on 16 vCPUs (AMD EPYC).", "rev-vdW-DF2 search for a saddle and its ends in our DFT code, with the learned potential PET-MAD choosing the steps (141 atoms): 10,704 s on 16 vCPUs (Intel Xeon).", "r²SCAN+rVV10 single point on a slab in our DFT code, with a search for lower electronic states (108 atoms): 416 s on 16 vCPUs (AMD EPYC).", "optB88-vdW single point on a slab in our DFT code, with a search for lower electronic states (108 atoms): 87 s on 16 vCPUs (AMD EPYC).", "RPBE single point on a slab in our DFT code, with a search for lower electronic states (108 atoms): 66 s on 16 vCPUs (AMD EPYC).", "rev-vdW-DF2 single point on a slab in our DFT code, with a search for lower electronic states (141 atoms): 1,875 s on 32 vCPUs (Intel Xeon).", "r²SCAN+rVV10 single point on a slab in our DFT code, with a search for lower electronic states (141 atoms): 879 s on 32 vCPUs (AMD EPYC).", "optB88-vdW single point on a slab in our DFT code, with a search for lower electronic states (141 atoms): 759 s on 32 vCPUs (Intel Xeon).", "RPBE single point on a slab in our DFT code, with a search for lower electronic states (141 atoms): 1,278 s on 32 vCPUs (Intel Xeon).", "rev-vdW-DF2 force constants of an adsorbate by finite differences in our DFT code, 6 runs (141 atoms): 2,748 to 3,801 s each on 16 vCPUs (AMD EPYC, Intel Xeon)."]}